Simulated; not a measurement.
{"formula": "Mn2VGa", "space_group": "Fm-3m", "property": "relaxed structure and ground state", "method": {"name": "optB86b-vdW", "program": "VASP 6.6.1", "in_general": "The crystal is relaxed with density functional theory in VASP, a plane-wave PAW code, using optB86b-vdW, a nonlocal van der Waals functional, with spin. DFT starts from a learned potential's guess (PET-MAD or PET-OMat) where that lies near the starting structure, and from the starting structure too where the guess goes far. A few collinear magnetic orders are tried wherever a moment survives, and the relaxation keeps the starting symmetry unless such an order lowers it. All this is at 0 K, for perfectly ordered crystals, without zero-point energy, spin–orbit coupling or a Hubbard U. VASP gives the energies, forces and stresses, and our own optimiser moves the atoms and the cell, with the stress corrected for the finite cutoff.", "caveats": ["This functional's exchange is a GGA's, which makes a magnetic insulator's gap far too narrow, or closes it. In our test rev-vdW-DF2 gave NiCl₂ 1.0 eV, where HSE06 gave 4.2."]}, "notes": ["This functional's exchange is a GGA's, which makes a magnetic insulator's gap far too narrow, or closes it. In our test rev-vdW-DF2 gave NiCl₂ 1.0 eV, where HSE06 gave 4.2."], "values": {"volume_Å3_per_atom": 12.01, "density_g_per_cm3": 7.97, "formation_energy_eV_per_atom": -0.246, "band_gap_eV": 0.0, "magnetic_order": "ferrimagnetic", "net_spin_moment_μB_per_formula_unit": 1.96, "largest_atomic_spin_moment_μB": 1.33}, "structure": {"cell": {"a": 5.77}, "sites": [["Mn", "8c", 0.25, 0.25, 0.25], ["V", "4a", 0, 0, 0], ["Ga", "4b", 0.5, 0.5, 0.5]], "relaxed_in": "optB86b-vdW", "starting_structure": "a calculated one from the Materials Project", "before_relaxation": {"space_group": "Fm-3m", "cell": {"a": 6.058}, "sites": [["Mn", "8c", 0.25, 0.25, 0.25], ["V", "4a", 0, 0, 0], ["Ga", "4b", 0.5, 0.5, 0.5]]}}, "notes_on_the_results": {"notes": ["Relaxed Mn₂VGa: space group Fm-3m, 4 atoms in the primitive cell, 12.01 Å³ per atom, 7.97 g/cm³", "Neighbours: Mn has 4 V at 2.50 Å, 4 Ga at 2.50 Å and 6 Mn at 2.89 Å. V has 8 Mn at 2.50 Å and 6 Ga at 2.89 Å. Ga has 8 Mn at 2.50 Å and 6 V at 2.89 Å.", "Formation energy: −0.246 eV per atom, from antiferromagnetic γ-Mn (space group I4/mmm, not its usual form), bcc V (space group Im-3m) and α-Ga (space group Cmce).", "Magnetism: ferrimagnetic, with a net moment of 1.96 μB per formula unit (μ₀M = 0.475 T). Spins are opposed in all of the Mn–V pairs at 2.50 Å and in none of the Mn–Mn pairs at 2.89 Å. The moments within atomic spheres, whose radii are about 0.4 of each atom's shortest bond and so grow with it, are Mn 1.33, V −0.69 μB.", "This is the lowest state found from 14 collinear starts. On the structure relaxed from parallel spins, rougher runs with fewer k-points give the states these energies in meV per Mn or V atom, by the share of pairs that are opposed: this order (all of Mn–V at 2.50 Å and none of Mn–Mn at 2.88 Å), 0; 3/4 of Mn–V at 2.50 Å and half of Mn–Mn at 2.88 Å (0.3 μB on V), +42; 2/3 of Mn–Mn at 2.88 Å (1.0 μB on Mn and no moment on V), +49. Some spins of a parallel start turned over by themselves, so there is no relaxed parallel state to compare with. The list leaves out further states, from +65 up.", "Band gap (optB86b-vdW): none, so it is a metal. The density of states at the Fermi level, averaged over about 0.1 eV, is 0.82 per eV per atom. Its spin polarisation is 92%, in favour of the minority spin."]}, "run_times": {"this_calculation": ["VASP, optB86b-vdW single point, 16 runs: from 23 s (4 atoms, 8×8×8 k-mesh, spin-polarised, light settings) to 3.3 min (8 atoms, 256 k-points, spin-polarised, light settings) on 16 vCPUs, summing to 24 min.", "The learned potential PET-OMat, finite-difference Hessian to precondition DFT's relaxation, 3 runs: from 9 s (4 atoms) to 14 s (8 atoms) on 4 vCPUs (Intel Xeon), summing to 33 s.", "VASP, optB86b-vdW relaxation, 3 runs (spin-polarised): from 88 s (4 atoms, 7×7×7 k-mesh, 3 steps) to 4.3 min (8 atoms, 192 k-points, 4 steps) on 16 vCPUs, summing to 8.3 min.", "VASP, optB86b-vdW single point with band energies (4 atoms, 13×13×13 k-mesh, bands at 96 k-points, spin-polarised): 1.7 min on 16 vCPUs (AMD EPYC).", "Together these used 9.0 vCPU-hours."]}}